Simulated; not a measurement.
{"formula": "Pb2ZnFeO6", "space_group": "R3", "property": "magnetic moments under pressure", "method": {"name": "r²SCAN+U (U = 2.5 eV on Fe), from cells of slightly less and more volume with the shape and atoms relaxed, at 0 K", "program": "dft", "known_error": "In our tests of r²SCAN on three strongly magnetic metals, the net moment's fall with pressure was within 12% of the measured one in two of them, but three times too small in YFe₂, and in 29 crystals whose d ln m/d ln V was 1 or more, another meta-GGA found no magnetic order in half, and typically differed by a factor of two in the rest."}, "notes": ["The values leave out spin–orbit coupling.", "The remaining notes are on the crystal's structure and ground state.", "r²SCAN+U can choose the wrong magnetic order, or give one to a crystal that really has none."], "caution": "The crystal's structure or ground state is in some doubt; see the notes after the results.", "values": {"log_moment_slope_with_log_volume": 0.02, "hydrostatic_bulk_modulus_GPa": 125}, "structure": {"cell": {"a": 5.467, "c": 14.397}, "sites": [["Pb", "3a", 0, 0, 0], ["Pb", "3a", 0, 0, 0.4905], ["Zn", "3a", 0, 0, 0.22], ["Fe", "3a", 0, 0, 0.7111], ["O", "9b", 0.0483, 0.3596, 0.2802], ["O", "9b", 0.0671, 0.7226, 0.7757]], "relaxed_in": "r²SCAN+U (U = 2.5 eV on Fe)", "starting_structure": "a calculated one from the Alexandria database"}, "ground_state": {"method": "r²SCAN+U", "program": "dft", "energy_above_hull_meV_per_atom": 75, "magnetic_order": "antiferromagnetic"}, "notes_on_the_results": {"notes": ["With 2% less and more volume (steps of 0.02 in ln V), and the shape and atoms relaxed, in the same magnetic order, the pressure changes by +2.64 and −2.38 GPa, which is a bulk modulus of 125 GPa. Each 1% of volume changes a by 0.20% and c by 0.59%.", "The integral of the spin density's size, which is 0.52 μB per atom, changes by −0.06% when squeezed and by +0.03% when stretched, so d ln m/d ln V is 0.02.", "The remaining notes are on the crystal's structure and ground state.", "The crystal comes out as a metal with its U, which suits insulators: a U favours moments, and an order of charges or orbitals that would open a gap can be missed."]}, "run_times": {"this_property": ["r²SCAN+U relaxation in a fixed cell, 5 runs (20 atoms, 392 k-points, spin-polarised): from 89 s (7 steps) to 7.0 min (6 steps) on 16 vCPUs, summing to 18 min."]}}